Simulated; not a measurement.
{"formula": "BaBi2B4O10", "space_group": "P2_1/c", "property": "point defect", "of": {"defect": "V on Bi's site", "site": ["Bi", "4e", 0.273, 0.6493, 0.6283]}, "method": {"name": "r²SCAN supercell at one k-point, searched from several starting structures in PBEsol, relaxed in VASP, given its energies by single points in our DFT code, corrected for its size, and set against HSE06's band edges", "program": "VASP 6.6.1 for the supercells' structures, with our DFT code for their energies, our DFT code for the band edges and the permittivity, and pydefect 0.10.1 for the correction", "known_error": "Twenty-nine levels of Ti to Cu, nearly all in tetrahedral semiconductors, were 0.2 eV from measured ones on average, but both in gaps of over 3.5 eV were 0.8 too high; formation energies were 0.5 eV off for Schottky and Frenkel pairs, nearly all in halides, and a like calculation of neutral oxygen vacancies was 0.8 eV off. All those tests but the oxygen vacancies' had VASP's energies for the supercells, and not our DFT code's. The cells weren't relaxed again in our DFT code, which would usually change the energies only slightly. A capture's relaxation and emission peak are more sensitive to that."}, "notes": ["The remaining notes are on the crystal's structure and ground state.", "With spin–orbit coupling a gap in r²SCAN is usually too narrow, so it needn't be nearer the real one than the gap without."], "caution": "Some of these results are doubtful; see the notes after them.", "values": {"host_band_gap_eV": 4.7, "stable_charges": [2, 1, 0, -1, -3, -4], "transition_levels": [{"charges": "+2/+1", "above_valence_band_eV": 2.1, "below_conduction_band_eV": 2.6}, {"charges": "+1/0", "above_valence_band_eV": 2.19, "below_conduction_band_eV": 2.5}, {"charges": "0/-1", "above_valence_band_eV": 3.29, "below_conduction_band_eV": 1.41}, {"charges": "-1/-3", "above_valence_band_eV": 4.17, "below_conduction_band_eV": 0.53}, {"charges": "-3/-4", "above_valence_band_eV": null, "below_conduction_band_eV": null}], "formation_energy_with_fermi_level_at_valence_band_top_eV": {"+2": -2.61, "+1": -0.51, "0": 1.68, "-1": 4.97, "-2": 9.68, "-3": 13.3, "-4": null}, "formation_energy_with_fermi_level_in_mid_gap_eV": 1.68, "growth_for_these_energies": {"favours_the_defect": "most", "chemical_potentials_from_elements_at_0_K_eV": {"V": -3.53, "Bi": 0.0}, "in_equilibrium_with": ["elemental Bi", "solid BaB₄O₇ from the Materials Project", "solid BiB₃O₆ from the Materials Project", "solid Ba₂BiV₃O₁₁ from the Materials Project"]}, "unpaired_electrons": {"+2": 0, "+1": 1, "0": 2, "-1": 3, "-3": 3, "-4": 4}, "capture_of_a_carrier": {"charge_before": 1, "captures": "electron", "zero_phonon_line_eV": 2.5, "relaxation_energy_eV": null, "mean_phonon_energy_meV": null, "huang_rhys_factor": null, "classical_barrier_to_nonradiative_capture_eV": null, "emission_peak_if_radiative_eV": null, "emission_width_at_300_K_eV": null}}, "structure": {"cell": {"a": 10.173, "b": 6.392, "c": 12.491, "beta": 102.99}, "sites": [["Ba", "4e", 0.1276, 0.0936, 0.3765], ["Bi", "4e", 0.273, 0.6493, 0.6283], ["Bi", "4e", 0.4834, 0.178, 0.6169], ["B", "4e", 0.0063, 0.1094, 0.1048], ["B", "4e", 0.1971, 0.1292, 0.659], ["B", "4e", 0.2166, 0.5842, 0.3276], ["B", "4e", 0.3879, 0.2049, 0.8297], ["O", "4e", 0.0556, 0.5818, 0.6374], ["O", "4e", 0.0889, 0.2353, 0.5766], ["O", "4e", 0.1264, 0.6641, 0.3996], ["O", "4e", 0.1323, 0.0083, 0.73], ["O", "4e", 0.2733, 0.5024, 0.0966], ["O", "4e", 0.2874, 0.7272, 0.7982], ["O", "4e", 0.2889, 0.2124, 0.2257], ["O", "4e", 0.313, 0.0653, 0.8885], ["O", "4e", 0.4385, 0.124, 0.4054], ["O", "4e", 0.4959, 0.0965, 0.7901]], "relaxed_in": "r²SCAN", "starting_structure": "a calculated one from the Materials Project"}, "ground_state": {"method": "r²SCAN", "program": "our DFT code", "energy_above_hull_meV_per_atom": 0, "magnetic_order": "none"}, "notes_on_the_results": {"notes": ["Charges from +2 to −4 were calculated, in a supercell of 136 atoms whose images lie 12.0 Å apart. There, at one mean-value k-point, away from Γ, VASP relaxed 42 defect structures with PBEsol, and then, with r²SCAN, the best at each charge that the defect held. A relaxation stops, often at its first step in the second functional, once it is predicted to gain under 4 meV more in the first or 8 meV in the second, and that gain is counted. One that runs out of steps may have up to 50 meV left. The size correction (after Kumagai and Oba) uses a static permittivity of 11.1 to 16.0 by axis. Of two sites it is on the one that is lowest at a charge of +2, by 0.40 eV in PBEsol. Its other charges were started only there, and on another site its levels may differ.", "Aligned by the mean electrostatic potential, HSE06's valence-band top lies 0.59 eV below r²SCAN's, and its conduction-band bottom 0.22 eV above r²SCAN's, whose gap is 3.89 eV with the supercell's settings. These values leave out spin–orbit coupling, which narrows the ground state's gap by 0.41 eV. Unless it is said below, a deep level stays put while those edges move, so its depth changes by that edge's shift.", "The formation energies and levels are from single points in our DFT code with r²SCAN, at the same k-point, on the structures that VASP relaxed: the perfect cell's and the defect's at charges of +2, +1, 0, −1, −2, −3 and −4. The elements' energies are our DFT code's too, as the chemical potentials are. The structures, the spins, the orbitals that decide which states count and the relaxation that follows a capture are VASP's. So are r²SCAN's own gap and band edges above, and the energy by which the perfect crystal traps a carrier, which therefore compares only roughly with the energies here.", "The level (−1/−3) takes more than one electron at once (negative U), and there the charge −2 lies 0.54 eV higher.", "At a charge of +2, it has 4 O at 1.61 to 1.85 Å, where Bi had 5 O at 2.15 to 2.60 Å (of which 1 O is now 3.02 Å away), and lies 0.7 Å off the site, and one O atom has moved 1.6 Å towards the defect's site. At a charge of +1, with one unpaired electron and 87% of the atoms' spin on one V, it has 5 O at 1.70 to 2.61 Å, where Bi had 5 O at 2.15 to 2.60 Å, and lies 0.5 Å off the site. At a charge of 0, with two unpaired electrons and 95% of the atoms' spin on one V, it has 5 O at 1.92 to 2.56 Å, where Bi had 5 O at 2.15 to 2.60 Å, and lies 0.4 Å off the site. At a charge of −1, with three unpaired electrons and 98% of the atoms' spin on one V, it has 5 O at 2.06 to 2.38 Å, where Bi had 5 O at 2.15 to 2.60 Å, and lies 0.3 Å off the site. At a charge of −3, with three unpaired electrons and 98% of the atoms' spin on one V, it has 5 O at 2.05 to 2.33 Å, where Bi had 5 O at 2.15 to 2.60 Å, and lies 0.3 Å off the site, and 2 Bi atoms have moved 0.6 to 0.7 Å off their sites.", "At a charge of +1 the defect can capture an electron from the conduction-band bottom, which frees 2.50 eV. The energy that the atoms then give to phonons is uncertain, since before they move the captured carrier may lie partly in a band, so it isn't given, and nor is what follows from it. Any error in HSE06's gap passes into these energies. Transitions within V's own d or f shells weren't calculated. The electron is taken from its band's edge, though by this method it first traps itself in this crystal, by 0.56 eV, which would lower the zero-phonon line by as much.", "Where V has a partly filled d or f shell, its levels are less sure, since r²SCAN misplaces such a shell. That near the conduction-band bottom, and at so high a charge, (−3/−4) may not lie in the gap at all, given the error of the correction for the cell's size.", "O₂ is taken as no richer than at 1000 K and 1 bar, and all else is at 0 K. With the Fermi level less than 1.31 eV above the valence-band top, or near enough to the conduction-band bottom, its energy may be below zero, and if so it would form until it had pushed the Fermi level back.", "The size correction reaches 1.8 eV, so the energy at a charge of −4 is less sure. The level (−3/−4) lies inside r²SCAN's own conduction band, and would leave the gap if it moved with that edge to HSE06's. By this method, the last electron at a charge of −3 and −4 is bound hardly more deeply, if at all, than one that traps itself in the perfect crystal, which gains 0.56 eV with its self-interaction avoided. So it may belong or pass to the host, and those charges may not be stable. The charge +1 is stable by only 0.05 eV, which is within this method's error, so it may not be stable at all. Its structure at a charge of −4 isn't described here, and may differ by bonds that are broken or made. Only the nearest neighbours are listed, so longer bonds may be left out. In such a compound of Bi, HSE06's gap may be too wide as well as too narrow, and the levels' depths err with it. The edges' error also passes into the formation energies of charged states, and of those with a shallow or localised carrier.", "At one or more charges, the potentials at the distant atoms, on which the correction for the supercell's size is aligned, disagree among themselves. So that correction is unusually uncertain there, and the values that it's likeliest to spoil aren't given.", "The remaining notes are on the crystal's structure and ground state.", "The ground state's band edges weren't searched for again with spin–orbit coupling, so its gap with that may be too wide.", "Without spin–orbit coupling, a wide gap in r²SCAN of an oxide of Bi is typically within about 10% of the measured edge of absorption."]}, "run_times": {"this_property": ["Our DFT code, r²SCAN single point (68 atoms, 18 k-points): 20 s on 16 vCPUs (AMD EPYC).", "Our DFT code, r²SCAN single point, 8 runs (136 atoms, 1 k-point): from 1.7 min to 5.8 min (spin-polarised, charged cell) on 4 vCPUs (Intel Xeon), summing to 23 min.", "Our DFT code, HSE06 single point with band energies (68 atoms, 12 k-points, bands at 2 k-points): 6.1 min on 32 vCPUs (AMD EPYC).", "Our DFT code, r²SCAN single point with band energies (68 atoms, 30 k-points, bands at 4 k-points): 18 s on 16 vCPUs (AMD EPYC).", "Our DFT code, r²SCAN DFPT Γ-point phonons, permittivity and Born charges with their ground state (68 atoms, 18 k-points, further k-points of its own for the field's response): 7.0 min on 16 vCPUs (AMD EPYC).", "pydefect, finite-size charge corrections, 44 runs: 2 to 4 s each on 4 vCPUs, summing to 1.9 min.", "Its runs, timed or not, include those on the perfect crystal, and any on an element, but not those behind its hull of competing phases."]}}